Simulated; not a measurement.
{"formula": "Cs4CaZn3F12", "space_group": "R-3m", "property": "relaxed structure and formation energy", "method": {"name": "r²SCAN", "program": "dft", "known_error": "On oxides and halides in our tests, it missed measured formation enthalpies by 0.07 eV per atom and volumes by 1% on average. Its competing phases and elements may have used any of our builds. Put on one zero, their energies agreed within 0.13 meV per atom in nine of ten, but about one magnetic run in fifty ended in another state."}, "notes": ["A learned potential took the relaxation's first steps, and DFT finished it. No distortion of lower symmetry was looked for, except any that an order of spins or orbitals brings, so the crystal may be unstable against one.", "The hull is built from a list of measured and predicted phases of these elements, in the same method. Most of those were relaxed by a learned potential and then loosely by DFT, which in a few left the potential's cell as it was.", "A label such as Cs1 counts that element's sites, in the structure's order.", "The formation energy is relative to bcc Cs, fcc Ca, hcp Zn and F₂ molecules.", "Our list of phases has no other structure of this formula, so none was compared.", "The gap of a halide in r²SCAN is typically 25 to 35% too narrow, by our tests."], "values": {"formation_energy_eV_per_atom": -3.042, "energy_above_hull_meV_per_atom": 0, "cohesive_energy_eV_per_atom": 4.03, "band_gap_eV": 6.08, "gap_is_direct": true, "least_direct_gap_eV": 6.08, "density_g_per_cm3": 4.84, "volume_Å3_per_atom": 17.07, "magnetic_order": "none", "dimensions_of_bonding": 3, "is_polar": false, "nearest_neighbours_Å": {"Zn–F": 2.01, "Ca–F": 2.27, "Cs–F": 3.04}, "neighbours": {"Cs1": "12 F (6 at 3.15, 3 at 3.17 and 3 at 3.30 Å) [CsF₁₂ anticuboctahedron]", "Cs2": "12 F (3 at 3.04, 6 at 3.14 and 3 at 3.25 Å) [CsF₁₂ cuboctahedron]", "Ca": "6 F at 2.27 Å [CaF₆ octahedron]", "Zn1 and Zn2": "6 F at 2.01 to 2.11 Å [ZnF₆ octahedron, angles 79 to 98°]", "F1": "2 Zn at 2.03 and 2.11 Å (84° apart) and 4 Cs (1 at 3.04, 2 at 3.15 and 1 at 3.17 Å)", "F2": "1 Zn at 2.01 Å, 1 Ca at 2.27 Å and 4 Cs (2 at 3.14, 1 at 3.25 and 1 at 3.30 Å)"}, "shortest_distances_of_other_pairs_Å": {"Zn–Zn": 2.76, "Cs–Zn": 3.7, "Cs–Ca": 3.91}, "lowest_mixture_of_other_formulas": [{"formula": "Cs4Zn3F10", "space_group": "Cmce", "share_of_atoms": 0.85, "formation_energy_eV_per_atom": -2.819, "structure_is_from": "the Materials Project"}, {"formula": "CaF2", "space_group": "Fm-3m", "share_of_atoms": 0.15, "formation_energy_eV_per_atom": -4.245, "structure_is_from": "the Materials Project"}], "energy_above_that_mixture_meV_per_atom": -9}, "structure": {"cell": {"a": 6.254, "c": 30.236}, "sites": [["Cs", "6c", 0, 0, 0.1312], ["Cs", "6c", 0, 0, 0.284], ["Ca", "3a", 0, 0, 0], ["Zn", "3b", 0, 0, 0.5], ["Zn", "6c", 0, 0, 0.4087], ["F", "18h", 0.1423, 0.8577, 0.4562], ["F", "18h", 0.1595, 0.8405, 0.625]], "relaxed_in": "r²SCAN", "before_relaxation": {"source": "a guess, made by putting other elements into another crystal's structure, and relaxing or resizing it with learned potentials", "space_group": "R-3m", "cell": {"a": 6.257, "c": 30.196}, "sites": [["Cs", "6c", 0, 0, 0.1309], ["Cs", "6c", 0, 0, 0.2841], ["Ca", "3a", 0, 0, 0], ["Zn", "3b", 0, 0, 0.5], ["Zn", "6c", 0, 0, 0.4086], ["F", "18h", 0.142, 0.858, 0.456], ["F", "18h", 0.1595, 0.8405, 0.6251]]}}, "notes_on_the_results": {"notes": ["Through its 6 F, Ca shares corners with 6 Zn. Through its 6 F, Zn1 shares faces with 2 Zn. Through its 6 F, Zn2 shares a face with 1 Zn, and corners with 3 Ca. That count leaves out Cs.", "The relaxed crystal is itself among the listed phases, one built by analogy with a form of Cs₄CaMg₃F₁₂.", "No moments survive from a start with parallel spins.", "The band gap is direct, at Γ."]}, "run_times": {"relaxation_and_ground_state": ["The learned potential PET-MAD, first guess at the structure, which DFT may not use (20 atoms): 11 s on 4 vCPUs (AMD EPYC).", "r²SCAN single point, 2 runs (20 atoms): 17 s (32 k-points, spin-polarised) and 20 s (108 k-points) on 4 vCPUs (Intel Xeon).", "r²SCAN relaxation (20 atoms, 32 k-points, 5 steps): 14 s on 4 vCPUs (Intel Xeon).", "r²SCAN single point with band energies (20 atoms, 32 k-points, bands at 39 k-points): 8 s on 16 vCPUs (Intel Xeon).", "r²SCAN single point with band energies (20 atoms, 32 k-points, bands at 8 k-points): 13 s on 4 vCPUs (Intel Xeon).", "Together these used 7.1 vCPU-minutes."]}}